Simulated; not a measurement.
{"formula": "FeWO4", "space_group": "P2/c", "property": "cell", "units": {"volume": "Å³ per atom", "a": "Å", "b": "Å", "c": "Å", "β": "degrees"}, "notes": ["The measured volume is a single paper's, mostly at room temperature, and other papers' can differ from it by 1 or 2%.", "A calculated cell leaves out zero-point and thermal expansion, unless its method names them.", "The starting structure is a measured one from the Crystallography Open Database, with 12 atoms in the primitive cell.", "The ground states with a U are in r²SCAN+U (U = 2.5 eV on Fe and 3 eV on W) and PBE+U (U = 3.5 eV on Fe and 6.2 eV on W).", "Each ground state has the lowest of a few collinear magnetic orders, which needn't be the real crystal's.", "A method without structure_from relaxed the crystal itself. Its time sums all of its runs on this crystal, with any search of magnetic orders. A method with structure_from starts from that ground state, whose runs its time leaves out, and so does one with relaxed_again_from, which then relaxes the crystal by its own method. Runs on elements and free atoms, which many crystals share, are mostly left out too. Machines differ, so like runs' times can differ severalfold. K-points are counted before symmetry."], "notes_on_several_methods": [{"methods": ["LDA", "AM05", "BLYP", "PBE", "PBEsol", "revPBE", "optB86b-vdW", "optB88-vdW", "PBE+D3", "rev-vdW-DF2", "revPBE+D3", "rVV10", "vdW-DF-cx", "vdW-DF2", "vdW-DF3-opt2"], "note": "The ground state's runs didn't search the filling of the open d or f shell, so a state of lower energy, perhaps with a gap, may have been missed."}], "caution": "Some of these results are doubtful; see the notes after them.", "calculated": {"learned potentials": [{"method": "PET-OMATPES (a learned potential that was trained on r²SCAN), at its own relaxed structure and not DFT's", "program": "UPET 0.3.1; MACE 0.3.16; ASE 3.30", "calculation": "a look by learned potentials", "values": {"volume": 10.81}, "vCPU_hours": 2.4, "longest_run": "The learned potentials MACE-MPA-0, PET-MAD, PET-OMat and PET-OMATPES, relaxation in each (196 atoms): 4.3 min on 16 vCPUs (AMD EPYC)"}], "the local density approximation": [{"method": "LDA", "program": "our DFT code", "values": {"volume": 10.32, "a": 4.565, "b": 5.572, "c": 4.869, "β": 89.33}, "magnetic_order": "antiferromagnetic", "vCPU_hours": 1.9, "longest_run": "Our DFT code, LDA relaxation (24 atoms, 150 k-points, spin-polarised, 7 steps): 77 s on 16 vCPUs (AMD EPYC)"}], "GGAs": [{"method": "AM05", "program": "VASP 6.6.1", "values": {"volume": 10.79, "a": 4.657, "b": 5.655, "c": 4.916, "β": 89.39}, "magnetic_order": "antiferromagnetic"}, {"method": "BLYP", "program": "our DFT code", "values": {"volume": 11.64, "a": 4.773, "b": 5.803, "c": 5.041, "β": 89.45}, "magnetic_order": "antiferromagnetic", "vCPU_hours": 2.8, "longest_run": "Our DFT code, BLYP relaxation (24 atoms, 128 k-points, spin-polarised, 12 steps): 3.7 min on 16 vCPUs (AMD EPYC)"}, {"method": "PBE", "program": "VASP 6.6.1", "values": {"volume": 11.24, "a": 4.724, "b": 5.735, "c": 4.978, "β": 89.3}, "magnetic_order": "antiferromagnetic"}, {"method": "PBE", "program": "our DFT code", "values": {"volume": 11.23, "a": 4.724, "b": 5.735, "c": 4.975, "β": 89.3}, "magnetic_order": "antiferromagnetic", "vCPU_hours": 2.8, "longest_run": "Our DFT code, PBE relaxation (24 atoms, 144 k-points, spin-polarised, 11 steps): 1.9 min on 16 vCPUs (AMD EPYC)"}, {"method": "PBEsol", "program": "our DFT code", "values": {"volume": 10.73, "a": 4.643, "b": 5.644, "c": 4.914, "β": 89.32}, "magnetic_order": "antiferromagnetic", "vCPU_hours": 2.9, "longest_run": "Our DFT code, PBEsol relaxation (24 atoms, 150 k-points, spin-polarised, 6 steps): 97 s on 16 vCPUs (Intel Xeon)"}, {"method": "PBEsol", "program": "VASP 6.6.1", "values": {"volume": 10.75, "a": 4.646, "b": 5.647, "c": 4.918, "β": 89.33}, "magnetic_order": "antiferromagnetic"}, {"method": "revPBE", "program": "our DFT code", "values": {"volume": 11.53, "a": 4.775, "b": 5.79, "c": 5.007, "β": 89.4}, "magnetic_order": "antiferromagnetic", "vCPU_hours": 3.8, "longest_run": "Our DFT code, revPBE relaxation (24 atoms, 144 k-points, spin-polarised, 13 steps): 4.4 min on 16 vCPUs (AMD EPYC)"}, {"method": "RPBE", "program": "our DFT code", "values": {"volume": 12.2}, "magnetic_order": "antiferromagnetic", "vCPU_hours": 6.5, "longest_run": "Our DFT code, RPBE relaxation (24 atoms, 72 k-points, spin-polarised, 10 steps): 3.5 min on 16 vCPUs (Intel Xeon)", "notes_on_the_results": {"notes": ["Its relaxed structure has space group P-1."]}}], "GGAs with dispersion forces": [{"method": "BEEF-vdW", "program": "VASP 6.6.1", "values": {"volume": 11.45, "a": 4.741, "b": 5.789, "c": 5.006, "β": 89.27}, "magnetic_order": "antiferromagnetic"}, {"method": "optB86b-vdW", "program": "VASP 6.6.1", "values": {"volume": 10.95, "a": 4.67, "b": 5.686, "c": 4.949, "β": 89.28}, "magnetic_order": "antiferromagnetic"}, {"method": "optB88-vdW", "program": "VASP 6.6.1", "values": {"volume": 11.07, "a": 4.683, "b": 5.708, "c": 4.971, "β": 89.32}, "magnetic_order": "antiferromagnetic"}, {"method": "PBE+D3", "program": "our DFT code", "caution": "Some of these results are doubtful; see the notes after them.", "values": {"volume": 11.15, "a": 4.706, "b": 5.722, "c": 4.971, "β": 89.26}, "magnetic_order": "antiferromagnetic", "vCPU_hours": 5.7, "longest_run": "Our DFT code, PBE+D3 relaxation (12 atoms, 300 k-points, spin-polarised, 33 steps): 6.3 min on 16 vCPUs (Intel Xeon)"}, {"method": "rev-vdW-DF2", "program": "VASP 6.6.1", "values": {"volume": 10.97, "a": 4.672, "b": 5.688, "c": 4.954, "β": 89.3}, "magnetic_order": "antiferromagnetic"}, {"method": "revPBE+D3", "program": "our DFT code", "caution": "Some of these results are doubtful; see the notes after them.", "values": {"volume": 11.16, "a": 4.703, "b": 5.73, "c": 4.969, "β": 89.24}, "magnetic_order": "antiferromagnetic", "vCPU_hours": 3.1, "longest_run": "Our DFT code, revPBE+D3 relaxation (24 atoms, 144 k-points, spin-polarised, 13 steps): 3.0 min on 16 vCPUs (Intel Xeon)"}, {"method": "rVV10", "program": "VASP 6.6.1", "values": {"volume": 11.29, "a": 4.707, "b": 5.749, "c": 5.008, "β": 89.26}, "magnetic_order": "antiferromagnetic"}, {"method": "vdW-DF-cx", "program": "VASP 6.6.1", "values": {"volume": 10.83, "a": 4.652, "b": 5.665, "c": 4.931, "β": 89.3}, "magnetic_order": "antiferromagnetic"}, {"method": "vdW-DF2", "program": "VASP 6.6.1", "values": {"volume": 11.82, "a": 4.771, "b": 5.853, "c": 5.082, "β": 89.24}, "magnetic_order": "antiferromagnetic"}, {"method": "vdW-DF3-opt2", "program": "VASP 6.6.1", "values": {"volume": 10.92, "a": 4.663, "b": 5.678, "c": 4.949, "β": 89.31}, "magnetic_order": "antiferromagnetic"}], "meta-GGAs": [{"method": "LAK", "program": "VASP 6.6.1", "values": {"volume": 11.4, "a": 4.747, "b": 5.752, "c": 5.011, "β": 89.68}, "magnetic_order": "antiferromagnetic"}, {"method": "MS2", "program": "VASP 6.6.1", "values": {"volume": 10.04, "a": 4.428, "b": 5.591, "c": 4.869, "β": 88.9}, "magnetic_order": "none"}, {"method": "revTPSS", "program": "VASP 6.6.1", "values": {"volume": 10.99, "a": 4.689, "b": 5.709, "c": 4.927, "β": 89.28}, "magnetic_order": "antiferromagnetic"}, {"method": "r²SCAN", "program": "our DFT code", "values": {"volume": 11.02, "a": 4.687, "b": 5.703, "c": 4.948, "β": 89.46}, "magnetic_order": "antiferromagnetic", "vCPU_hours": 13, "longest_run": "Our DFT code, r²SCAN relaxation (24 atoms, 160 k-points, spin-polarised, 12 steps): 6.9 min on 16 vCPUs (AMD EPYC)"}, {"method": "r²SCAN", "program": "VASP 6.6.1", "values": {"volume": 11.02, "a": 4.692, "b": 5.69, "c": 4.953, "β": 89.56}, "magnetic_order": "antiferromagnetic"}, {"method": "r²SCAN+D3", "program": "our DFT code", "caution": "Some of these results are doubtful; see the notes after them.", "values": {"volume": 10.99, "a": 4.684, "b": 5.695, "c": 4.943, "β": 89.45}, "magnetic_order": "antiferromagnetic", "vCPU_hours": 15, "longest_run": "Our DFT code, r²SCAN+D3 relaxation (24 atoms, 160 k-points, spin-polarised, 17 steps): 11 min on 16 vCPUs (AMD EPYC)"}, {"method": "r²SCAN+D4", "program": "our DFT code", "values": {"volume": 10.99, "a": 4.668, "b": 5.709, "c": 4.95, "β": 89.17}, "magnetic_order": "antiferromagnetic", "vCPU_hours": 14, "longest_run": "Our DFT code, r²SCAN+D4 relaxation (24 atoms, 144 k-points, spin-polarised, 15 steps): 8.3 min on 32 vCPUs (Intel Xeon)"}, {"method": "r²SCAN+rVV10", "program": "our DFT code", "values": {"volume": 10.89, "a": 4.663, "b": 5.684, "c": 4.93, "β": 89.38}, "magnetic_order": "antiferromagnetic", "vCPU_hours": 14, "longest_run": "Our DFT code, r²SCAN+rVV10 relaxation (24 atoms, 160 k-points, spin-polarised, 27 steps): 16 min on 16 vCPUs (AMD EPYC)"}], "functionals with a Hubbard U": [{"method": "PBE+U", "program": "our DFT code", "values": {"volume": 11.67, "a": 4.817, "b": 5.755, "c": 5.054, "β": 90.25}, "magnetic_order": "antiferromagnetic", "vCPU_hours": 1.5, "longest_run": "Our DFT code, PBE+U single point (12 atoms, 72 k-points, spin-polarised): 2.5 min on 4 vCPUs (Intel Xeon)"}, {"method": "r²SCAN+U", "program": "our DFT code", "values": {"volume": 11.27, "a": 4.763, "b": 5.686, "c": 4.995, "β": 90.16}, "magnetic_order": "antiferromagnetic", "vCPU_hours": 2.1, "longest_run": "Our DFT code, r²SCAN+U single point (12 atoms, 72 k-points, spin-polarised): 3.4 min on 4 vCPUs (Intel Xeon)"}], "hybrid functionals": [{"method": "B3LYP", "program": "our DFT code", "values": {"volume": 11.6, "a": 4.787, "b": 5.784, "c": 5.028, "β": 89.73}, "magnetic_order": "antiferromagnetic", "vCPU_hours": 101, "longest_run": "Our DFT code, B3LYP relaxation (24 atoms, 32 k-points, spin-polarised, 13 steps): 2.2 h on 16 vCPUs (AMD EPYC)"}, {"method": "HSE06", "program": "our DFT code", "values": {"volume": 11.26, "a": 4.752, "b": 5.725, "c": 4.967, "β": 89.76}, "magnetic_order": "antiferromagnetic", "vCPU_hours": 105, "longest_run": "Our DFT code, HSE06 relaxation (24 atoms, 32 k-points, spin-polarised, 14 steps): 2.9 h on 16 vCPUs (AMD EPYC)"}, {"method": "HSE06+D3", "program": "our DFT code", "caution": "Some of these results are doubtful; see the notes after them.", "values": {"volume": 10.97, "a": 4.704, "b": 5.679, "c": 4.926, "β": 89.64}, "magnetic_order": "antiferromagnetic", "vCPU_hours": 230, "longest_run": "Our DFT code, HSE06+D3 relaxation (24 atoms, 32 k-points, spin-polarised, 25 steps): 8.0 h on 16 vCPUs (Intel Xeon)"}, {"method": "HSEsol", "program": "our DFT code", "values": {"volume": 10.89, "a": 4.692, "b": 5.672, "c": 4.912, "β": 89.6}, "magnetic_order": "antiferromagnetic", "vCPU_hours": 77, "longest_run": "Our DFT code, HSEsol relaxation (24 atoms, 32 k-points, spin-polarised, 8 steps): 1.7 h on 16 vCPUs (AMD EPYC)"}, {"method": "PBE0", "program": "our DFT code", "values": {"volume": 11.26, "a": 4.752, "b": 5.724, "c": 4.966, "β": 89.76}, "magnetic_order": "antiferromagnetic", "vCPU_hours": 107, "longest_run": "Our DFT code, PBE0 relaxation (24 atoms, 32 k-points, spin-polarised, 11 steps): 2.3 h on 16 vCPUs (AMD EPYC)"}, {"method": "r²SCAN0", "program": "our DFT code", "values": {"volume": 11.08, "a": 4.73, "b": 5.687, "c": 4.943, "β": 89.77}, "magnetic_order": "antiferromagnetic", "vCPU_hours": 134, "longest_run": "Our DFT code, r²SCAN0 relaxation (24 atoms, 32 k-points, spin-polarised, 13 steps): 2.9 h on 16 vCPUs (AMD EPYC)"}, {"method": "r²SCANh", "program": "our DFT code", "values": {"volume": 11.08, "a": 4.715, "b": 5.699, "c": 4.95, "β": 89.62}, "magnetic_order": "antiferromagnetic", "vCPU_hours": 81, "longest_run": "Our DFT code, r²SCANh relaxation (24 atoms, 32 k-points, spin-polarised, 14 steps): 96 min on 16 vCPUs (AMD EPYC)"}]}, "without_a_value": [{"methods": ["r²SCAN in ABINIT"], "why": "It gave no result. Our own script stopped ABINIT's run of band energies, because its log had been silent for 30 minutes. But ABINIT logs only the first k-point of such a run, so it was probably still working. That is listed as an error, though the stop was ours."}, {"methods": ["SCAN in VASP"], "why": "Our set-up doesn't run it."}, {"methods": ["r²SCAN-L in VASP"], "why": "Our set-up doesn't run it."}, {"methods": ["OFR2 in VASP"], "why": "Our set-up doesn't run it."}], "notes_on_the_results": {"notes_on_several_methods": [{"methods": ["PBE+D3", "revPBE+D3", "r²SCAN+D3", "HSE06+D3"], "note": "D3's coefficients change steeply with this crystal's size, which may have given it a false cell, energy, modulus or magnetic order."}]}}